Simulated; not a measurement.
{"formula": "Sm3Ir", "space_group": "Pnma", "property": "magnetic moments under pressure", "method": {"name": "r²SCAN, from cells of slightly less and more volume with the shape and atoms relaxed, at 0 K", "program": "our DFT code", "known_error": "In our tests of r²SCAN on three strongly magnetic metals, the net moment's fall with pressure was within 12% of the measured one in two of them, but three times too small in YFe₂, and in 29 crystals whose d ln m/d ln V was 1 or more, another meta-GGA found no magnetic order in half, and typically differed by a factor of two in the rest; none of those tests used our PAW files with 4f in the core."}, "notes": ["The values leave out spin–orbit coupling.", "The remaining notes are on the crystal's structure and ground state.", "Sm is calculated as trivalent, with its 4f electrons held in the core, so their moment and levels are left out. Its PAW file is pslibrary's, regenerated with an added f projector that was set by agreement with VASP.", "The ground state's values with spin–orbit coupling are our DFT code's without it, plus the changes that VASP finds in r²SCAN, since our DFT code can't add it with our PAW files that hold 4f electrons in the core."], "caution": "Some of these results are doubtful; see the notes after them.", "values": {"log_moment_slope_with_log_volume": 5.32, "hydrostatic_bulk_modulus_GPa": 53.6}, "structure": {"cell": {"a": 7.28, "b": 9.674, "c": 6.478}, "sites": [["Sm", "4c", 0.0377, 0.25, 0.1402], ["Sm", "8d", 0.1724, 0.0655, 0.6755], ["Ir", "4c", 0.3815, 0.25, 0.9454]], "relaxed_in": "r²SCAN", "starting_structure": "a calculated one from the Materials Project"}, "ground_state": {"method": "r²SCAN", "program": "our DFT code", "energy_above_hull_meV_per_atom": 0, "magnetic_order_without_4f_moments": "ferromagnetic", "kind_of_order_is_decided_in_this_method": false}, "notes_on_the_results": {"notes": ["With 2% less and more volume (steps of 0.02 in ln V), and the shape and atoms relaxed, in the same magnetic order, the pressure changes by +1.11 and −1.03 GPa, which is a bulk modulus of 53.6 GPa. Each 1% of volume changes a by 0.19%, b by 0.48% and c by 0.33%.", "The integral of the spin density's size, which is 0.14 μB per atom, changes by −12.23% when squeezed and by +9.06% when stretched, so d ln m/d ln V is 5.32. The net moment changes by −0.044 and +0.036 μB per formula unit.", "Its elastic constants didn't settle whether the structure is mechanically stable, and these results are for it with its symmetry kept.", "The remaining notes are on the crystal's structure and ground state.", "DFT often gives a metal weak moments, outside its 4f shells, that the real one lacks, so this one's may not be real. In the real crystal, ordered 4f spins can induce such weak moments, and set their order."]}, "run_times": {"this_property": ["Our DFT code, r²SCAN relaxation in a fixed cell, 6 runs (16 atoms, 200 k-points, spin-polarised): from 2.1 min (2 steps) to 4.8 min (5 steps) on 16 vCPUs, summing to 19 min."]}}